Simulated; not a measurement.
{"molecule": "CoF(iPr-amd)", "what": "The cross section and rate for the ionisation of (N,N'-diisopropylacetamidinato)fluorocobalt by electrons, with its polarisability, in the gas", "formula": "C8H17CoFN2", "ligands": {"iPr-amd": "N,N'-diisopropylacetamidinato"}, "about": "Each species is calculated as one molecule in vacuum, in its lowest form found. Molecules are chosen to fill series, and some have never been made.", "series": ["The ions of Co(iPr-amd)X, in the gas", "The ions of CoFX, in the gas", "The ions of CoF₂₋ₙ(iPr-amd)ₙ, in the gas"], "method": {"structure": "The lowest form found of the neutral, a quartet, from starts that the learned potential OrbMol-v2 proposed. It was relaxed in ωB97X-D3(BJ), in PySCF.", "cross_section": "The binary-encounter-Bethe (BEB) model of Kim and Rudd (Phys. Rev. A 50, 3954), a formula with no fitted constant, on the binding and kinetic energies of Hartree–Fock orbitals from PySCF 2.15.1. Those are in def2-TZVP. The level with the largest share (43%) of the orbital that ωB97X-D3(BJ)'s ion lacks is moved to ωB97M-V's vertical ionisation energy, as is any that lies above that, and the others keep Hartree–Fock's energies, which are often too deep. The rates depend strongly on those levels, so they're rougher than the peak. It's the total over all the ions that a collision gives, but leaves out excitation followed by autoionisation. Orbitals of like energies are listed together. Atoms beyond Ne have that basis uncontracted, and SBKJC core potentials, after Huo and Kim (Chem. Phys. Lett. 319, 576). Ionisation from those cores is left out.", "on_G₀W₀'s_levels": "The same sum, on ωB97X-D3(BJ)'s orbitals in that basis, with their binding energies from PySCF's G₀W₀ (density-fitted, by analytic continuation), and with no level moved. Each estimates a band of the photoelectron spectrum, without spin–orbit coupling, though beyond about 20 eV a real band often breaks up into satellites. Levels that DFT puts deeper than 40 eV only keep DFT's energies, and are marked so. A level's make-up is Löwdin's, in the free atoms' orbitals. Each spin has levels of its own, which only roughly stand for the ion's multiplets.", "dipole_and_polarisability": "ωB97M-V without its VV10 term, in PySCF, with all electrons in x2c-TZVPPall and diffuse functions. The polarisability is the electronic part alone, from the dipole in small static fields."}, "checks_against_measurements": ["On 1 measured peak cross section of a transition metal's compound, BEB on Hartree–Fock's levels is off by 0.30 Å² (2.0%), but that is too few to judge. BEB on G₀W₀'s levels is off by 9.7%.", "The rates, and the cross sections away from the peak, aren't checked.", "On 23 measured first photoelectron bands of transition metals' compounds (mostly closed shells), G₀W₀ is off by a mean of 0.25 eV (2.6%) and at most 0.7 eV, which passes the limit of 5% that was set beforehand. Their deeper levels aren't checked.", "On 16 measured polarisabilities (of hydrides, halides, three metallocenes and OsO4), ωB97M-V is off by a mean of 0.31 Å³ (3.6%), which passes the limit of 6% that was set beforehand, as do its trends. It had no case like this one, so this counts as unchecked."], "doubts": ["Some of these results are doubtful; see the notes after them."], "vertical_ionisation_energy_eV": {"ωB97M-V": 7.75, "PBE0-D3(BJ)": 7.57, "r²SCAN-D4": 7.41, "B2GP-PLYP-D3(BJ)": 7.81}, "Hartree–Fock_orbitals_[binding_eV,kinetic_eV,electrons]": [[8.9, 47.1, 2], [11.2, 69.2, 1], [11.6, 56.7, 1], [11.8, 47.0, 1], [12.2, 59.9, 2], [12.4, 42.3, 1], [13.1, 107.7, 1], [13.2, 39.5, 2], [13.5, 34.0, 3], [13.5, 46.9, 1], [13.9, 40.0, 1], [13.9, 54.6, 2], [14.0, 85.6, 1], [14.1, 51.8, 1], [14.2, 128.3, 1, "moved to the ionisation energy"], [14.3, 69.6, 2], [14.3, 85.8, 1], [14.7, 29.9, 5], [14.7, 35.8, 1], [15.2, 108.1, 1], [15.4, 49.7, 1], [15.5, 30.9, 3], [15.9, 109.7, 1], [16.0, 29.1, 2], [16.6, 28.5, 4], [16.9, 50.3, 1], [17.1, 31.3, 1], [17.4, 206.7, 1], [17.5, 102.8, 1], [18.2, 37.9, 1], [18.4, 110.8, 1], [18.5, 72.7, 1], [18.6, 30.9, 1], [18.8, 211.0, 1], [19.5, 162.3, 2], [19.7, 37.5, 1], [19.8, 57.7, 1], [21.2, 38.4, 1], [21.3, 51.2, 1], [22.9, 40.4, 2], [25.4, 35.0, 4], [27.3, 37.4, 2], [27.4, 42.5, 2], [29.0, 37.7, 2], [31.9, 46.8, 2], [34.7, 48.6, 2], [39.0, 105.3, 2], [76.5, 113.7, 3], [86.5, 116.2, 3], [120.5, 60.0, 1], [128.9, 60.9, 1], [306.1, 435.9, 16], [422.6, 601.8, 4], [711.9, 1013.4, 2]], "BEB_cross_section_Å²": {"8 eV": 0.00962, "10 eV": 0.248, "12 eV": 0.648, "15 eV": 2.17, "20 eV": 7.24, "30 eV": 15.7, "50 eV": 23.7, "70 eV": 26.1, "100 eV": 26.3, "200 eV": 22.0, "500 eV": 13.5, "1000 eV": 8.38}, "its_peak": {"eV": 86, "Å²": 26.5}, "BEB_rate_coefficient_for_Maxwellian_electrons_m³_per_s": {"kT = 2 eV": {"value": 4.5e-16, "with_the_methods'_highest_and_lowest_ionisation_energies": [4.5e-16, 4.8e-16]}, "kT = 3 eV": {"value": 3.7e-15, "with_the_methods'_highest_and_lowest_ionisation_energies": [3.7e-15, 3.8e-15]}, "kT = 5 eV": {"value": 2.6e-14, "with_the_methods'_highest_and_lowest_ionisation_energies": [2.6e-14, 2.7e-14]}, "kT = 10 eV": {"value": 1.5e-13, "with_the_methods'_highest_and_lowest_ionisation_energies": [1.5e-13, 1.6e-13]}}, "on_G₀W₀'s_levels": {"G₀W₀_levels_[binding_eV,kinetic_eV,electrons,make-up]": [[8.1, 52.6, 2, "82% N 2p"], [9.1, 176.4, 1, "69% Co 3d"], [9.4, 117.5, 1, "42% N 2p, 24% Co 3d"], [9.8, 130.4, 1, "49% Co 3d, 24% N 2p"], [10.6, 93.3, 1, "31% N 2p, 21% F 2p"], [10.9, 133.7, 1, "37% F 2p, 37% Co 3d"], [11.0, 116.0, 1, "45% Co 3d, 20% N 2p"], [11.2, 49.4, 1, "38% N 2p, 22% C 2p"], [11.2, 97.1, 1, "25% Co 3d, 23% C 2p"], [11.7, 40.7, 1, "58% C 2p"], [12.1, 64.9, 2, "41% F 2p, 32% C 2p"], [12.3, 73.0, 1, "75% F 2p"], [12.5, 47.4, 2, "54% C 2p, 22% H 1s"], [12.5, 51.6, 1, "43% C 2p, 26% F 2p"], [12.5, 71.3, 1, "43% C 2p, 30% H 1s"], [12.5, 86.1, 1, "81% F 2p"], [12.7, 32.8, 1, "63% C 2p, 31% H 1s"], [12.7, 38.3, 1, "52% C 2p, 29% H 1s"], [12.7, 117.6, 1, "44% Co 3d, 24% C 2p"], [12.8, 62.0, 1, "38% C 2p, 22% H 1s"], [13.0, 34.0, 1, "49% C 2p, 29% H 1s"], [13.0, 51.7, 1, "44% C 2p, 29% H 1s"], [13.1, 38.5, 1, "41% C 2p, 29% H 1s"], [13.3, 183.2, 1, "79% Co 3d"], [13.6, 63.4, 1, "37% F 2p, 30% C 2p"], [13.7, 125.4, 1, "46% Co 3d, 26% F 2p"], [13.8, 45.0, 4, "48% C 2p, 30% H 1s"], [13.9, 29.6, 1, "57% C 2p, 35% H 1s"], [13.9, 38.4, 1, "54% C 2p, 34% H 1s"], [14.3, 44.9, 1, "56% C 2p, 26% H 1s"], [14.3, 89.4, 1, "35% C 2p, 31% Co 3d"], [14.4, 30.1, 2, "66% C 2p, 26% H 1s"], [14.4, 141.8, 1, "52% Co 3d, 29% F 2p"], [14.5, 36.1, 1, "64% C 2p, 21% H 1s"], [15.0, 28.8, 1, "60% C 2p, 31% H 1s"], [15.0, 66.1, 1, "45% C 2p, 21% H 1s"], [15.3, 49.2, 1, "54% C 2p, 20% H 1s"], [15.5, 29.1, 3, "66% C 2p, 24% H 1s"], [15.7, 28.0, 1, "58% C 2p"], [15.7, 38.6, 1, "52% C 2p, 20% N 2p"], [16.5, 36.1, 1, "57% C 2p"], [16.6, 40.1, 1, "54% C 2p"], [17.0, 32.5, 2, "54% C 2p, 24% N 2p"], [17.7, 37.0, 2, "44% C 2p"], [19.0, 40.1, 2, "30% C 2p, 28% H 1s"], [20.4, 41.0, 2, "29% C 2s, 23% N 2p"], [22.5, 35.8, 4, "48% C 2s, 33% H 1s"], [23.8, 40.9, 4, "40% C 2s, 22% H 1s"], [25.2, 38.8, 2, "59% C 2s"], [27.0, 47.2, 2, "34% N 2s, 30% C 2s"], [29.4, 49.4, 2, "40% N 2s, 34% C 2s"], [33.5, 106.7, 2, "95% F 2s"], [67.7, 113.7, 3, "100% Co 3p", "DFT's"], [72.0, 115.5, 3, "100% Co 3p", "DFT's"], [105.9, 59.9, 1, "99% Co 3s", "DFT's"], [110.0, 60.5, 1, "99% Co 3s", "DFT's"], [280.1, 435.5, 16, "99% C 1s", "DFT's"], [391.8, 601.3, 4, "100% N 1s", "DFT's"], [670.9, 1012.9, 2, "100% F 1s", "DFT's"]], "BEB_cross_section_Å²": {"10 eV": 0.337, "12 eV": 0.941, "15 eV": 3.38, "20 eV": 9.55, "30 eV": 19.1, "50 eV": 27.7, "70 eV": 30.1, "100 eV": 30.1, "200 eV": 25.1, "500 eV": 15.4, "1000 eV": 9.51}, "its_peak": {"eV": 84, "Å²": 30.4}, "BEB_rate_coefficient_for_Maxwellian_electrons_m³_per_s": {"kT = 2 eV": 6.6e-16, "kT = 3 eV": 5.2e-15, "kT = 5 eV": 3.5e-14, "kT = 10 eV": 1.9e-13}, "agreement": "Its first level, at 8.12 eV, is 5% above ωB97M-V's vertical ionisation energy. Its peak is 15% above that on Hartree–Fock's levels, and its rate at kT = 3 eV is 40% above theirs."}, "in_ωB97M-V": {"dipole_moment_D": 5.73, "mean_polarisability_Å³": 20.9}, "atoms_in_ωB97X-D3(BJ)_Å": "Co 0.000 0.000 0.000; F 1.624 0.073 0.761; C -1.280 2.574 -2.956; C -1.744 2.321 -1.518; C -1.150 3.344 -0.553; N -1.357 0.993 -1.071; C -1.979 -0.141 -1.379; C -3.240 -0.247 -2.195; N -1.341 -1.189 -0.866; C -1.813 -2.561 -0.929; C -0.604 -3.492 -0.998; C -2.700 -2.888 0.276; H -1.566 3.583 -3.294; H -0.184 2.484 -3.018; H -1.719 1.842 -3.652; H -2.846 2.420 -1.481; H -1.508 3.166 0.472; H -0.050 3.269 -0.550; H -1.425 4.370 -0.845; H -3.018 -0.742 -3.153; H -3.987 -0.861 -1.670; H -3.675 0.737 -2.405; H -2.407 -2.704 -1.851; H -0.917 -4.547 -1.046; H 0.027 -3.361 -0.103; H 0.012 -3.267 -1.882; H -2.128 -2.758 1.209; H -3.574 -2.219 0.322; H -3.063 -3.927 0.235", "notes_on_the_results": {"doubts": ["The lowest state of CoF(iPr-amd)⁺ at the neutral's structure differs from the neutral's by more than one electron's orbital, so a spectrum's first strong band may be another's."]}, "run_times": ["ωB97X-D3(BJ) relaxations of a neutral species, with its vibrations, and its single points in four functionals and with spin–orbit coupling, and its ions at that structure, its Hartree–Fock orbitals and its dipole in small fields, in PySCF (29 atoms): 5,058 s on 16 vCPUs (AMD EPYC).", "ωB97X-D3(BJ) single points of a neutral and its cation, with the neutral's Hartree–Fock orbitals and G0W0 levels, in PySCF (29 atoms): 1,509 s on 16 vCPUs (AMD EPYC)."]}